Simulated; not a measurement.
{"formula": "TiP2", "space_group": "Pnma", "property": "Bader charges", "method": {"name": "r²SCAN, with Bader's analysis of the density", "program": "our DFT code", "known_error": "In our tests on over 100 crystals, our DFT code's and VASP's mean charges of an element differed by 0.01 e in the median, and by about 0.3 e at most, in perchlorates, where our DFT code's match a calculation with all the electrons."}, "notes": ["Sites are numbered by element in the order of the structure's list, and are given only where an element's atoms differ by 0.05 e or more.", "A Bader charge is not an oxidation state: in a salt it's usually smaller, and in an alloy it also counts how the atoms share the space.", "Our own script averages the atoms' charges, and gives any maximum of the density on a bond between two like atoms of a non-metal or metalloid to those atoms.", "Electrons between the atoms, as in an electride, count as an atom's unless the density has a maximum there."], "structure": {"cell": {"a": 6.158, "b": 3.35, "c": 8.267}, "sites": [["Ti", "4c", 0.2328, 0.25, 0.166], ["P", "4c", 0.0883, 0.25, 0.8624], ["P", "4c", 0.1208, 0.25, 0.46]], "relaxed_in": "r²SCAN", "starting_structure": "a calculated one from the Materials Project"}, "values": {"mean_charges_e": {"Ti": 1.51, "P": -0.75}, "charges_of_unlike_sites_e": {"P1": -0.95, "P2": -0.56}, "mean_basin_volumes_Å3": {"Ti": 9.1, "P": 16.8}}, "ground_state": {"method": "r²SCAN", "program": "our DFT code", "energy_above_hull_meV_per_atom": 0, "magnetic_order": "none"}, "run_times": {"this_property": ["Our DFT code, r²SCAN single point with Bader charges (12 atoms, 528 k-points): 21 s on 4 vCPUs (AMD EPYC)."]}}